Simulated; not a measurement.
{"formula": "CaNi6Al12", "space_group": "R-3m", "property": "relaxed structure and formation energy", "method": {"name": "r²SCAN", "program": "dft", "known_error": "On alloys and other crystals with few anions or none in our tests, it missed measured formation enthalpies by 0.05 eV per atom and volumes by 1.5% on average. Its competing phases and elements may have used any of our builds. Put on one zero, their energies agreed within 0.13 meV per atom in nine of ten, but about one magnetic run in fifty ended in another state."}, "notes": ["A learned potential took the relaxation's first steps, and DFT finished it. No distortion of lower symmetry was looked for, except any that an order of spins or orbitals brings, so the crystal may be unstable against one.", "The hull is built from a list of measured and predicted phases of these elements, in the same method. Most of those were relaxed by a learned potential and then loosely by DFT, which in a few left the potential's cell as it was.", "In our tests the cohesive energies of 22 transition metals missed by 0.4 eV per atom on average, and a compound carries its elements' errors in proportion.", "A label such as Al1 counts that element's sites, in the structure's order.", "The formation energy is relative to fcc Ca, ferromagnetic fcc Ni and fcc Al.", "Our list of phases has no other structure of this formula, so none was compared."], "caution": "Some of these results are doubtful; see the notes after them.", "structure": {"cell": {"a": 10.92, "c": 8.291}, "sites": [["Ca", "3a", 0, 0, 0], ["Ni", "18h", 0.1406, 0.8594, 0.5864], ["Al", "18g", 0.3798, 0, 0.5], ["Al", "18h", 0.0876, 0.9124, 0.3293]], "relaxed_in": "r²SCAN", "before_relaxation": {"source": "a calculated one from the Alexandria database", "space_group": "R-3m", "cell": {"a": 11.001, "c": 8.372}, "sites": [["Ca", "3a", 0, 0, 0], ["Ni", "18h", 0.1413, 0.8587, 0.5856], ["Al", "18g", 0.3807, 0, 0.5], ["Al", "18h", 0.0867, 0.9133, 0.3287]]}}, "values": {"formation_energy_eV_per_atom": -0.45, "energy_above_hull_meV_per_atom": 116, "cohesive_energy_eV_per_atom": 4.3, "band_gap_eV": 0.0, "states_at_fermi_level_per_eV_per_atom": 0.15, "unenhanced_sommerfeld_coefficient_mJ_per_K2_per_mol_of_atoms": 0.37, "density_g_per_cm3": 4.17, "volume_Å3_per_atom": 15.02, "magnetic_order": "none", "dimensions_of_bonding": 3, "is_polar": false, "nearest_neighbours_Å": {"Ni–Al": 2.36, "Ca–Al": 3.19}, "neighbours": {"Ca": "18 Al (6 at 3.19 and 12 at 3.68 Å) and 6 Ni at 3.71 Å", "Ni": "8 Al (7 at 2.36 to 2.48 and 1 at 2.87 Å), 2 Ni at 3.02 Å and 1 Ca at 3.71 Å", "Al1": "4 Ni (2 at 2.38 and 2 at 2.48 Å), 7 Al at 2.63 to 3.17 Å and 2 Ca at 3.68 Å", "Al2": "4 Ni (1 at 2.36, 2 at 2.43 and 1 at 2.87 Å), 7 Al at 2.69 to 3.17 Å and 1 Ca at 3.19 Å"}, "lowest_mixture_of_other_formulas": [{"formula": "Ni2Al3", "space_group": "P-3m1", "share_of_atoms": 0.702, "formation_energy_eV_per_atom": -0.64, "structure_is_from": "the Materials Project"}, {"formula": "CaNi2Al8", "space_group": "Pbam", "share_of_atoms": 0.193, "formation_energy_eV_per_atom": -0.405, "structure_is_from": "the Materials Project"}, {"formula": "CaAl2", "space_group": "Fd-3m", "share_of_atoms": 0.105, "formation_energy_eV_per_atom": -0.363, "structure_is_from": "the Materials Project"}], "energy_above_that_mixture_meV_per_atom": 116}, "notes_on_the_results": {"notes": ["The states at the Fermi level are averaged over about 0.1 eV. Its bands overlap so little that this average may be what gives it most of them, so they and the Sommerfeld coefficient are only rough.", "No lower state came from starting with parallel spins.", "It has no gap, as the valence and conduction bands overlap, by at least 0.19 eV.", "Its bands, in r²SCAN, touch or overlap only slightly, and that functional can close a real gap."]}, "run_times": {"relaxation_and_ground_state": ["The learned potential PET-OMat, first guess at the structure, which DFT may not use (19 atoms): 7 s on 4 vCPUs (AMD EPYC).", "r²SCAN single point, 2 runs (19 atoms): 14 s (5×5×5 k-mesh, light settings) and 28 s (54 k-points, spin-polarised) on 4 vCPUs (Intel Xeon).", "r²SCAN single point, 3 runs (19 atoms): from 4 s (5×5×5 k-mesh, spin-polarised, light settings) to 12 s (7×7×7 k-mesh) on 16 vCPUs, summing to 20 s.", "r²SCAN relaxation (19 atoms, 175 k-points, 5 steps): 27 s on 16 vCPUs (Intel Xeon).", "r²SCAN single point with band energies, 4 runs (19 atoms, 176 k-points): from 4 s (bands at 31 k-points) to 40 s (bands at 364 k-points) on 16 vCPUs, summing to 88 s.", "Together these used 39 vCPU-minutes."]}}